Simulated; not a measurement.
{"formula": "CaIn6Sn2", "space_group": "P-3m1", "property": "electric field gradients and quadrupole couplings", "method": {"name": "r²SCAN", "program": "dft", "known_error": "In our tests on 74 crystals, 83 quadrupole couplings of various elements lay typically 10% from the measured ones, and within 25% four times in five, though small ones can be far off."}, "notes": ["The gradients are for atoms at rest. Vzz is the tensor's principal value of largest size. A coupling is the size of eQVzz/h, for the isotope's tabulated quadrupole moment Q (Stone, IAEA, INDC(NDS)-0833, 2021). A site's number counts its element's sites in the structure's order.", "Spin–orbit coupling is left out, which can move the gradients at and beside In and Sn. In our tests it moved some heavy elements' by next to nothing, and Bi's in Bi₂Se₃ by over half.", "The remaining notes are on the crystal's structure and ground state.", "r²SCAN puts grey tin, the reference for Sn, about 0.1 eV per atom too far below white tin, the metal (against the real difference in Mehl et al., arXiv:2010.07168). So a metal's formation energy can be about 0.1 eV too high for each Sn atom, as our fit to measured intermetallics also finds, with a wide scatter. That changes its energy above the hull only where elemental Sn is a competing phase."], "caution": "Some of these results are doubtful; see the notes after them.", "structure": {"cell": {"a": 5.378, "c": 9.604}, "sites": [["Ca", "1a", 0, 0, 0], ["In", "2c", 0, 0, 0.3428], ["In", "2d", "1/3", "2/3", 0.173], ["In", "2d", "1/3", "2/3", 0.5075], ["Sn", "2d", "1/3", "2/3", 0.8214]], "relaxed_in": "r²SCAN", "starting_structure": "a calculated one from the Alexandria database"}, "values": {"sites": {"Ca": {"Vzz_1e21_V_per_m2": -1.13, "asymmetry": 0.0, "isotope": "43Ca", "quadrupole_coupling_size_MHz": 1.12, "highest_NQR_line_MHz": 0.239}, "In1": {"Vzz_1e21_V_per_m2": -7.98, "asymmetry": 0.0, "Vzz_axis": "along c (along its bonds to Ca and In)", "isotope": "115In", "quadrupole_coupling_size_MHz": 149, "highest_NQR_line_MHz": 24.8}, "In2": {"Vzz_1e21_V_per_m2": 6.18, "asymmetry": 0.0, "Vzz_axis": "along c (along its bonds to In and Sn)", "isotope": "115In", "quadrupole_coupling_size_MHz": 115, "highest_NQR_line_MHz": 19.2}, "In3": {"Vzz_1e21_V_per_m2": -5.7, "asymmetry": 0.0, "Vzz_axis": "along c (along its bonds to In and Sn)", "isotope": "115In", "quadrupole_coupling_size_MHz": 106, "highest_NQR_line_MHz": 17.7}, "Sn": {"Vzz_1e21_V_per_m2": -4.49, "asymmetry": 0.0}}}, "ground_state": {"method": "r²SCAN", "program": "dft", "energy_above_hull_meV_per_atom": 57, "magnetic_order": "none"}, "notes_on_the_results": {"notes": ["By Löwdin's projections, In1's p orbital along the axis of Vzz holds 0.64 electrons, and the two across it 0.50 each on average; In2's p orbital along the axis of Vzz holds 0.57 electrons, and the two across it 0.64 each on average; In3's p orbital along the axis of Vzz holds 0.65 electrons, and the two across it 0.59 each on average. These counts move charge from anions to cations, so they compare only between sites with like neighbours, and to about 0.03 electron. In our tests an imbalance of under 0.2 electron followed the gradient poorly.", "At Ca and Sn, a coarser mesh of k-points may change the gradient by up to a quarter, or by 0.04 × 10²¹ V/m² where it is small."]}, "run_times": {"this_property": ["r²SCAN single point with electric field gradients, 2 runs (9 atoms): 11 s (972 k-points) and 15 s (1,944 k-points) on 16 vCPUs (AMD EPYC).", "r²SCAN single point (9 atoms, 405 k-points): 24 s on 4 vCPUs (AMD EPYC).", "Together these used 8.5 vCPU-minutes."]}}